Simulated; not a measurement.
{"material": "CdCl₂ on GaSe, parallel", "series": ["One layer on GaSe, parallel, on a common lattice: the upper layer changes", "CdCl₂ on one layer, parallel, on a common lattice: the lower layer changes"], "method": "Plane-wave PAW DFT in VASP, with static nuclei and a dipole correction, for a free-standing stack. It's relaxed in r²SCAN+rVV10 at 480 eV and 12×12 k-points, and again in each of rev-vdW-DF2, optB86b-vdW and LDA, on that method's own lattice. The layers are strained to one lattice, at which their tensions cancel, so there is no moiré. HSE06-D3(BJ) gives single points on the r²SCAN+rVV10 structures, at 350 eV and 9×9 k-points. Levels are generalised Kohn–Sham ones, on the mesh and the lines of symmetry, or for HSE06 on its mesh and at the main method's edges and valleys. Spin–orbit coupling is left out unless it's named, and starts with spin were tried in r²SCAN+rVV10. Each layer's type of structure is assumed, and it may never have been made in that form. The whole upper layer is shifted along the cell's long diagonal, and at each shift only its mean place in the plane is held. Each stacking keeps its symmetry, which in the hollows is threefold. Barriers and stresses are read from a Fourier series through those energies and slopes. Real bilayers switch by moving their walls, so the barrier gives no coercive field. The FFT grids are set by hand, so that compared runs share them, and VASP warns wherever one is under its accurate size.", "definitions": "In the eclipsed stacking the facing anions lie over each other, and the hollow ones are a third and two thirds of the cell's long diagonal from it. A stacking's letters are its planes' sites from the bottom, with capitals for the anions and a space between layers. Two layers are parallel if the sites run the same way from the first plane of each to its second. The binding energy is against the layers alone on the same lattice, per area of one interface, and a spacing is between the facing planes of atoms. The potential's step is the electrostatic potential in the vacuum above less that below, and so is positive where the dipole points up. An electron's vacuum level is that much higher below than above. The polarisation is the dipole per area, which is ε₀ times the step. The moved electrons are those that cross the middle of a gap as the layers are put together.", "known_errors": ["Against measurements, r²SCAN+rVV10's mean absolute error, as a share of their mean, is 16% for the steps of BN's and four dichalcogenides' parallel stacks of 2 to 6 layers (chiefly Wang et al., arXiv:2108.07659, and Cao et al., arXiv:2407.20303; 14 values, mostly too low; 18% in changes between like cases, with 13 of 16 the right way; mark met); 2.8% for a BN bilayer's steps up to 1.7 GPa (arXiv:2609.30491; 5 values, mostly too high; 13% in changes between like cases, with 10 of 10 the right way; mark met); 6% for the splittings at K between the layers of WSe₂ (2 values; 36% in changes between like cases, with 1 of 1 the right way; mark met); 7% for bilayers' shear modes (10 values, mostly too low; 29% in changes between like cases, with 4 of 4 the right way; mark met); 6% for their breathing modes (7 values, mostly too low; 48% in changes between like cases, with 5 of 5 the right way; mark met); 51% for a shear wall's width in WS₂ (Weston et al., arXiv:1911.12664, who don't define it; 1 value, too high; mark missed); 0.3% for hexagonal layers' lattice constants, against their bulk crystals' (11 values, mostly too high; 2.2% in changes between like cases, with 53 of 53 the right way; mark met); 1.6% for the distances between layers' middles, against their bulk crystals' (13 values, mostly too high; 3.4% in changes between like cases, with 67 of 67 the right way; mark met). The marks are our own, and were set beforehand.", "Barriers and binding energies weren't checked against measurements. In an early sample of these bilayers, the bridge's energy differs from the RPA's by 6% (40 cases, and 30% at worst) in r²SCAN+rVV10, and by 77% (40 cases, mostly above, and 124% at worst) in HSE06-D3(BJ). Neither the RPA nor HSE06-D3(BJ) has its own spacings, on which that energy depends steeply.", "The LDA has no long-range dispersion. Its binding energies in an early sample of bilayers differ from r²SCAN+rVV10's by 34% (144 cases, mostly below, and 50% at worst).", "In an early sample, Quantum ESPRESSO differs from VASP by 7% (47 cases, mostly below, and at worst −9.9 against +1.9 mV) in the step, and 11% (56 cases, mostly below, and 18% at worst) in the bridge's energy. Each such percentage is the sum of the differences' sizes over the sum of the values'. A later case can differ by more than the sample's worst.", "A Janus layer's own step differs between the codes through Quantum ESPRESSO's potentials, which were made for PBE. In one MoSSe layer its step is 11% under VASP's with PseudoDojo's and 5% over with SG15's, while harder potentials move VASP's by under 2%.", "Band edges and gaps weren't checked against measurements. These methods' gaps, HSE06's included, are usually under a free layer's quasiparticle gap."], "layers_from_the_bottom": [{"layer": "GaSe", "structure": "of GaSe's type", "r²SCAN+rVV10": {"own_lattice_constant_A": 3.751, "strain_percent": 0.48, "size_of_its_own_step_V": 0.0}}, {"layer": "CdCl₂", "structure": "octahedral (T)", "r²SCAN+rVV10": {"own_lattice_constant_A": 3.812, "strain_percent": -1.14, "size_of_its_own_step_V": 0.0}}], "symmetry": "The two hollow stackings aren't related by symmetry, so they can differ in energy, and their dipoles needn't be opposite.", "lattice_constant_A": {"r²SCAN+rVV10": 3.769, "rev-vdW-DF2": 3.798, "optB86b-vdW": 3.787, "LDA": 3.719}, "binding_energy_in_the_lower_hollow_meV_per_A2": {"r²SCAN+rVV10": 13.05, "LDA": 7.77}, "stackings": {"first hollow": {"sites": "AbbA BcA", "spacing_A": {"r²SCAN+rVV10": 3.18, "rev-vdW-DF2": 3.129, "optB86b-vdW": 3.127, "LDA": 3.014}, "potential's_step_mV": {"r²SCAN+rVV10": 58.2, "rev-vdW-DF2": 36.5, "optB86b-vdW": 43.7, "LDA": 60.4, "HSE06-D3(BJ)": 64.1}, "upward_force_left_on_the_upper_layer_eV_per_A_per_cell": {"HSE06-D3(BJ)": -0.049}, "electrons_moved_up_1e12_per_cm2": {"r²SCAN+rVV10": [-1.23]}, "shear_mode_of_rigid_layers_per_cm": {"r²SCAN+rVV10": 14.1, "rev-vdW-DF2": 14.0, "optB86b-vdW": 14.2, "LDA": 14.5}, "breathing_mode_of_rigid_layers_per_cm": {"r²SCAN+rVV10": 28.1, "rev-vdW-DF2": 28.2, "optB86b-vdW": 28.6, "LDA": 28.6}, "gap_eV": {"r²SCAN+rVV10": 2.204, "rev-vdW-DF2": 1.561, "rev-vdW-DF2 with spin–orbit coupling": 1.54, "optB86b-vdW": 1.642, "LDA": 1.79, "HSE06": 2.647}, "valence_and_conduction_edges_against_the_vacuum_above_eV": {"r²SCAN+rVV10": [-5.964, -3.76], "rev-vdW-DF2": [-5.933, -4.372], "rev-vdW-DF2 with spin–orbit coupling": [-5.91, -4.369], "optB86b-vdW": [-5.898, -4.256], "LDA": [-5.905, -4.114], "HSE06": [-6.219, -3.573]}, "their_places": {"r²SCAN+rVV10": ["0.21 of the way from Γ to K, with 97% and 3% on the layers from the bottom", "Γ, with 53% and 47% on the layers from the bottom"], "rev-vdW-DF2 with spin–orbit coupling": ["0.25 of the way from Γ to K, with 97% and 3% on the layers from the bottom", "Γ, with 51% and 49% on the layers from the bottom"], "HSE06": ["0.21 of the way from Γ to K, with 98% and 2% on the layers from the bottom", "Γ, with 56% and 44% on the layers from the bottom"]}}, "second hollow": {"sites": "AbbA CaB", "energy_over_the_first_hollow_meV_per_cell": {"r²SCAN+rVV10": -0.94, "rev-vdW-DF2": -1.05, "optB86b-vdW": -1.09, "LDA": -0.63, "HSE06-D3(BJ)": -2.28}, "spacing_A": {"r²SCAN+rVV10": 3.158, "rev-vdW-DF2": 3.105, "optB86b-vdW": 3.108, "LDA": 2.989}, "potential's_step_mV": {"r²SCAN+rVV10": 53.5, "rev-vdW-DF2": 41.3, "optB86b-vdW": 48.2, "LDA": 70.0, "HSE06-D3(BJ)": 58.2}, "upward_force_left_on_the_upper_layer_eV_per_A_per_cell": {"HSE06-D3(BJ)": -0.047}, "electrons_moved_up_1e12_per_cm2": {"r²SCAN+rVV10": [-1.48]}, "shear_mode_of_rigid_layers_per_cm": {"r²SCAN+rVV10": 14.7, "rev-vdW-DF2": 14.7, "optB86b-vdW": 14.9, "LDA": 15.3}, "breathing_mode_of_rigid_layers_per_cm": {"r²SCAN+rVV10": 27.9, "rev-vdW-DF2": 28.0, "optB86b-vdW": 28.3, "LDA": 28.2}, "gap_eV": {"r²SCAN+rVV10": 2.208, "rev-vdW-DF2": 1.561, "rev-vdW-DF2 with spin–orbit coupling": 1.54, "optB86b-vdW": 1.643, "LDA": 1.79, "HSE06": 2.651}, "valence_and_conduction_edges_against_the_vacuum_above_eV": {"r²SCAN+rVV10": [-5.968, -3.76], "rev-vdW-DF2": [-5.928, -4.367], "rev-vdW-DF2 with spin–orbit coupling": [-5.904, -4.364], "optB86b-vdW": [-5.892, -4.25], "LDA": [-5.894, -4.104], "HSE06": [-6.225, -3.574]}, "their_places": {"r²SCAN+rVV10": ["0.21 of the way from Γ to K, with 97% and 3% on the layers from the bottom", "Γ, with 55% and 45% on the layers from the bottom"], "rev-vdW-DF2 with spin–orbit coupling": ["0.25 of the way from Γ to K, with 96% and 4% on the layers from the bottom", "Γ, with 53% and 47% on the layers from the bottom"], "HSE06": ["0.21 of the way from Γ to K, with 97% and 3% on the layers from the bottom", "Γ, with 58% and 42% on the layers from the bottom"]}}, "bridge": {"sites": "midway between the hollows", "energy_over_the_first_hollow_meV_per_cell": {"r²SCAN+rVV10": 12.39, "LDA": 11.88, "HSE06-D3(BJ)": 15.35}, "spacing_A": {"r²SCAN+rVV10": 3.28, "LDA": 3.135}, "potential's_step_mV": {"r²SCAN+rVV10": 47.4, "LDA": 53.3, "HSE06-D3(BJ)": 53.9}, "upward_force_left_on_the_upper_layer_eV_per_A_per_cell": {"HSE06-D3(BJ)": -0.047}}, "eclipsed": {"sites": "AbbA AbC", "energy_over_the_first_hollow_meV_per_cell": {"r²SCAN+rVV10": 59.55, "optB86b-vdW": 62.77, "LDA": 47.68, "HSE06-D3(BJ)": 79.96}, "spacing_A": {"r²SCAN+rVV10": 3.808, "rev-vdW-DF2": 3.738, "optB86b-vdW": 3.723, "LDA": 3.675}, "potential's_step_mV": {"r²SCAN+rVV10": 12.7, "rev-vdW-DF2": 4.7, "optB86b-vdW": 13.7, "LDA": 9.7, "HSE06-D3(BJ)": 26.0}, "upward_force_left_on_the_upper_layer_eV_per_A_per_cell": {"HSE06-D3(BJ)": -0.049}}}, "sliding_between_the_hollows": {"change_in_the_step_from_the_first_to_the_second_mV": {"r²SCAN+rVV10": -4.7, "rev-vdW-DF2": 4.8, "optB86b-vdW": 4.5, "LDA": 9.5, "HSE06-D3(BJ)": -5.9}, "half_the_change_in_polarisation_pC_per_m": {"r²SCAN+rVV10": 0.021, "rev-vdW-DF2": 0.021, "optB86b-vdW": 0.02, "LDA": 0.042, "HSE06-D3(BJ)": 0.026}, "methods_agree_on_that_change's_sign": "no", "methods_agree_on_the_lower_hollow": "yes", "barrier_from_the_lower_hollow_meV_per_cell": {"r²SCAN+rVV10": 13.33, "LDA": 12.52}, "barrier_from_the_lower_hollow_meV_per_A2": {"r²SCAN+rVV10": 1.084, "LDA": 1.045}, "barrier_from_the_higher_hollow_meV_per_cell": {"r²SCAN+rVV10": 12.39, "LDA": 11.89}, "largest_shear_stress_out_of_the_lower_hollow_MPa": {"r²SCAN+rVV10": 249.0, "optB86b-vdW": 259.0, "LDA": 255.0}}, "r²SCAN+rVV10_along_the_long_diagonal": {"shift_from_the_eclipsed_stacking_A": [0.0, 1.088, 2.176, 2.72, 3.264, 3.808, 4.352, 5.44], "energy_meV_per_cell": [59.55, 37.63, 0.0, 7.04, 12.39, 6.72, -0.94, 37.8], "spacing_A": [3.808, 3.542, 3.18, 3.237, 3.28, 3.23, 3.158, 3.543], "potential's_step_mV": [12.7, 28.5, 58.2, 52.8, 47.4, 48.7, 53.5, 26.7]}, "r²SCAN+rVV10_structure_in_the_second_hollow": {"cell_A": [[3.264, -1.8845, 0.0], [3.264, 1.8845, 0.0], [0.0, 0.0, 25.0]], "fractional_positions": {"Se": "0.0000 0.0000 0.2837; 0.0000 0.0000 0.4733", "Ga": "0.3333 0.3333 0.3299; 0.3333 0.3333 0.4272", "Cl": "0.6667 0.6667 0.5996; 0.3333 0.3333 0.7174", "Cd": "0.0000 0.0000 0.6585"}}, "run_times": ["r²SCAN+rVV10 relaxation in VASP, 10 runs (3 to 4 atoms): 141 to 407 s each on 8 vCPUs (AMD EPYC, Intel Xeon).", "r²SCAN+rVV10 relaxation in VASP, 10 runs (4 to 7 atoms): 359 to 1,896 s each on 16 vCPUs (AMD EPYC, Intel Xeon).", "r²SCAN+rVV10 single point and bands in VASP, 2 runs (7 atoms): 393 to 540 s each on 32 vCPUs (AMD EPYC).", "r²SCAN+rVV10 single points in VASP, 2 runs (7 atoms): 988 to 1,436 s each on 16 vCPUs (AMD EPYC).", "rev-vdW-DF2 relaxation in VASP, 13 runs (3 to 7 atoms): 49 to 516 s each on 8 vCPUs (AMD EPYC, Intel Xeon).", "rev-vdW-DF2 relaxation in VASP, 5 runs (7 atoms): 293 to 529 s each on 16 vCPUs (AMD EPYC, Intel Xeon).", "rev-vdW-DF2 single point and bands in VASP, 2 runs (7 atoms): 157 to 166 s each on 16 vCPUs (AMD EPYC).", "rev-vdW-DF2 single point and bands with spin–orbit coupling in VASP, 2 runs (7 atoms): 834 to 902 s each on 32 vCPUs (AMD EPYC).", "rev-vdW-DF2 single points in VASP, 2 runs (7 atoms): 631 to 696 s each on 8 vCPUs (AMD EPYC).", "optB86b-vdW relaxation in VASP, 13 runs (3 to 7 atoms): 62 to 522 s each on 8 vCPUs (AMD EPYC, Intel Xeon).", "optB86b-vdW relaxation in VASP, 5 runs (7 atoms): 321 to 470 s each on 16 vCPUs (AMD EPYC, Intel Xeon).", "optB86b-vdW single point and bands in VASP, 2 runs (7 atoms): 164 to 168 s each on 16 vCPUs (AMD EPYC).", "optB86b-vdW single points in VASP, 2 runs (7 atoms): 478 to 687 s each on 8 vCPUs (AMD EPYC).", "LDA relaxation in VASP, 13 runs (3 to 7 atoms): 30 to 301 s each on 8 vCPUs (AMD EPYC, Intel Xeon).", "LDA relaxation in VASP, 5 runs (7 atoms): 379 to 885 s each on 16 vCPUs (AMD EPYC, Intel Xeon).", "LDA single point and bands in VASP, 2 runs (7 atoms): 158 to 166 s each on 16 vCPUs (AMD EPYC, Intel Xeon).", "LDA single points in VASP, 2 runs (7 atoms): 335 to 442 s each on 8 vCPUs (AMD EPYC).", "HSE06-D3(BJ) single point in VASP, 4 runs (7 atoms): 1,822 to 4,967 s each on 32 vCPUs (AMD EPYC).", "r²SCAN+rVV10 single points with spin in VASP, 2 runs (7 atoms): 747 to 791 s each on 16 vCPUs (Intel Xeon).", "r²SCAN+rVV10 single points of the layers, together and alone, in VASP, 2 runs (7 atoms): 399 to 416 s each on 16 vCPUs (AMD EPYC, Intel Xeon).", "r²SCAN+rVV10 relaxation in VASP (7 atoms): 668 s on 32 vCPUs (AMD EPYC)."]}